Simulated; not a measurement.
{"formula": "ScAl3", "space_group": "Pm-3m", "property": "the elastic constants, and the bulk, shear and Young's moduli", "method": {"name": "small strains, starting from the crystal as relaxed in PBEsol", "program": "our DFT code", "run_in": "PBEsol", "as_run": ["Our DFT code strained the relaxed crystal, in PBEsol."], "in_general": "The cell is strained slightly along each independent direction, its atoms are relaxed, and the elastic constants are read from the stresses, in the ground state's own method and magnetic order. The moduli are Hill's means for a dense polycrystal at 0 K. They say how a perfect crystal gives at first, and nothing of when it yields or breaks. Our DFT code, VASP or ABINIT gives the forces and stresses, and our own scripts fit the constants to them. Outside our DFT code they also relax the atoms, and they correct VASP's stress for its cutoff."}, "notes": ["Our DFT code strained the relaxed crystal, in PBEsol."], "structure": {"cell": {"a": 4.072}, "sites": [["Sc", "1a", 0, 0, 0], ["Al", "3c", 0, 0.5, 0.5]], "relaxed_in": "PBEsol", "starting_structure": "a calculated one from the Materials Project"}, "values": {"bulk_modulus_in_GPa": 92, "shear_modulus_in_GPa": 75, "Young's_modulus_in_GPa": 177}, "notes_on_the_results": {"notes": ["Elastic constants in GPa (atoms relaxed under strains of about 2%): C₁₁ = 190, C₁₂ = 43.1, C₄₄ = 76.4.", "A polycrystal, by Hill's mean: bulk modulus 92.0 GPa, shear modulus 75.2 GPa, Young's modulus 177 GPa, Poisson's ratio 0.18."]}, "run_times": {"this_calculation": ["Our DFT code, PBEsol relaxation in a fixed cell for the elastic constants, 2 runs (4 atoms, 18×18×18 k-mesh, 1 step): 3 to 4 s each on 16 vCPUs."]}}